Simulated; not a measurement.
{"title": "the first reaction of Cl₂ near the Ge–Ge dimer bond of (*Ge)₂(*GeI)GeI, on Ge(100)-(2×1), with one I on each dimer atom", "sort": "an etchant's first reaction at a bond", "process": "chemical etching, by neutral molecules or atoms in a vacuum, with no ions, light or solvent", "equation": "the surface + Cl₂(g) → Cl (on a further I80) + Cl (on the site's own Ge49), with none of the surface's bonds parted, and I79–I80 formed", "notation": "A star marks an atom that is bound to the rest of the solid, a dot a dangling bond, and (g) one molecule or atom in the gas.", "surface": "Ge(100)-(2×1), with one I on each dimer atom. It was made from the H-ended face, with I in place of each H.", "molecules": ["Cl₂, chlorine"], "method": {"slab": "The slab was cut from the bulk crystal, with 7 atomic layers and an H-capped back. The lowest 2 layers and their H are held. For this record DFT relaxed all but the 32 held atoms of the slab's 80 (Ge₅₆H₁₆I₈), in a periodic cell of 11.31 by 11.31 Å at 90° (1.28 nm²) that is 30 Å high.", "dft": "Plane-wave PAW DFT, with a cutoff of 510 eV (around which the plane waves fade out), a 2×2 mesh of k-points shifted from Γ by 0.5 and 0.5 of a step, Gaussian smearing of 0.01 eV and a dipole correction. Each gas is one molecule in a box, at the same cutoff. Structures were converged on r²SCAN+rVV10's own forces, to 0.03 eV/Å unless a doubt says otherwise, by our optimiser, in which a learned potential only chooses the next point. Each energy is then a single point with a search for lower electronic states, magnetic ones included. The values in HSE06-D3(BJ), rev-vdW-DF2 and RPBE are such single points on r²SCAN+rVV10's structures, and not those methods' own minima or saddles. RPBE has no dispersion term, so can put a state that dispersion binds, as it does a large adsorbed molecule, far too high.", "search": "Paths were searched with the potential PET-MAD (PET-MAD-S 1.6, learned from r²SCAN without spin), with D3(BJ) added. From 3 choices of reacting atoms it relaxed 109 poses with the bonds half made, tried to climb from 22 of them to saddles, and drove the bonds from 10 other starts, and found 16 paths, repeats included. The choices were of these sorts: end on; side on. 8 of the lowest paths were then tried in DFT. The record gives one that runs downhill from the gas if there is one, and otherwise the lowest, preferring those without side reactions. Each saddle has a negative curvature in DFT, and was followed down on both sides. A lower path, or another reaction altogether, may exist. Any barrier between the gas and the path's start wasn't searched for in DFT. Beside those counts, a second search from 33 new starts, with another learned potential, offered DFT two further paths. Paths that begin after some other reaction were refused. That was so for 3 of the first search's tries, so another reaction may come first.", "zero_point_terms": "They are harmonic, from the vibrations of 12 atoms at and around the reacting bonds, with all the others held.", "warnings": "The optimiser's points go through the program's interface for dynamics, which can warn of a trajectory's energy whenever the search jumps to an unrelated structure. A real change of electronic state at a given structure shows against its single point, and is then listed as a doubt."}, "known_errors": ["Where 17 saddles from the same search were set against experiments, mostly for small molecules on silicon and metals, r²SCAN+rVV10's energy from the gas was off by 0.38 eV on average (70% of their mean size), and too low in 16. Against seven measured activation energies of eliminations from silanes, halodisilanes and germanes in the gas, r²SCAN+rVV10 with zero-point terms was off by 0.18 eV on average (8%), and missed our mark on the changes between like reactions (0.28 eV off, or about 100% of their mean size). On those molecules ωB97M-V (7%) and CCSD(T) (5%) met our marks. The highest step of one atom's removal didn't predict the measured activation energies of eight whole etches of Si and SiO₂, and missed our mark. Three of those, all by halogens or their atoms, had a stage for which no path to a stable product was found, and the other five were off by 0.8 eV on average (about 80%).", "In a random 44 steps with a whole barrier, a harder search from another seed moved that by a mean 0.04 eV (3%), and lowered no highest saddle by over 0.05 eV, but in two it found only a barrier 0.3 or 0.5 eV (5 or 48%) higher. Of eight with a partial or stray path, it lowered one by 1.05 eV (75% of those barriers' mean). Of 11 with no barrier, it gave a saddle in one. ", "Energies are electronic ones, extrapolated to no smearing, with no zero-point, thermal or entropy terms and no spin–orbit coupling. They hold for this slab and coverage, and the slab's size wasn't varied for this case.", "Only this bond was searched, so the etchant may react more easily at another. "], "doubts": ["Some of these results are doubtful; see the notes after them."], "reacting_bonds": {"mechanism_searched": "A search for the cleavage of just this bond found no path from the whole etchant and surface. So this one asked only for one Cl–Cl bond's parting beside it, and the equation tells what followed.", "how_the_search_began": "side on", "bonds_to_break": ["Cl81–Cl82"], "pairs_that_the_search_drew_together": ["Ge49–Cl81", "Ge52–Cl82"], "bonds_free_to_break_or_stay": ["Ge49–Ge52"]}, "outcome": "One saddle was found on the path.", "values": [{"quantity": "barrier", "definition": "The energy of the saddle less that of the path's start.", "eV": {"r²SCAN+rVV10": 1.02, "HSE06-D3(BJ)": 1.19, "rev-vdW-DF2": 0.79, "RPBE": 1.62}, "agreement": "The slab's 3 methods with dispersion span 0.40 eV, or 39% of r²SCAN+rVV10's value.", "zero_point_term_to_add_eV": {"r²SCAN+rVV10": 0.0}}, {"quantity": "saddle's energy from the gas", "definition": "The energy of the saddle less that of the reactants apart. It's negative where the saddle lies below the gas's level.", "eV": {"r²SCAN+rVV10": 0.75, "HSE06-D3(BJ)": 0.93, "rev-vdW-DF2": 0.51, "RPBE": 1.69}, "agreement": "The slab's 3 methods with dispersion agree on the sign, and span 0.42 eV, or 56% of r²SCAN+rVV10's value. RPBE, without dispersion, has the same sign as r²SCAN+rVV10.", "zero_point_term_to_add_eV": {"r²SCAN+rVV10": 0.02}}, {"quantity": "reverse barrier", "definition": "The energy of the saddle less that of the path's end.", "eV": {"r²SCAN+rVV10": 0.52, "HSE06-D3(BJ)": 0.57, "rev-vdW-DF2": 0.48, "RPBE": 0.43}, "agreement": "The slab's 3 methods with dispersion span 0.09 eV, or 17% of r²SCAN+rVV10's value.", "zero_point_term_to_add_eV": {"r²SCAN+rVV10": 0.0}}, {"quantity": "largest rise", "definition": "Each method's own largest rise from one state to a later one, between the reactants and the products, among the states that it calculated. In r²SCAN+rVV10 it's from the path's start to the saddle.", "eV": {"r²SCAN+rVV10": 1.02, "HSE06-D3(BJ)": 1.19, "rev-vdW-DF2": 0.79, "RPBE": 1.69}, "agreement": "The slab's 3 methods with dispersion span 0.40 eV, or 39% of r²SCAN+rVV10's value.", "zero_point_term_to_add_eV": {"r²SCAN+rVV10": 0.0}}, {"quantity": "adsorption energy", "definition": "The energy of the path's start less that of the reactants apart. It's negative where the gas binds, before it reacts. Only places near the reacting sites were searched.", "eV": {"r²SCAN+rVV10": -0.27, "HSE06-D3(BJ)": -0.26, "rev-vdW-DF2": -0.28, "RPBE": 0.07}, "agreement": "The slab's 3 methods with dispersion agree on the sign, and span 0.02 eV, or 7% of r²SCAN+rVV10's value. RPBE, without dispersion, has the opposite sign to r²SCAN+rVV10.", "zero_point_term_to_add_eV": {"r²SCAN+rVV10": 0.01}}, {"quantity": "reaction energy", "definition": "The energy of the path's end less that of the reactants apart. It's negative where the step releases energy. The product is the minimum in which this path ends, and may not be the lowest.", "eV": {"r²SCAN+rVV10": 0.23, "HSE06-D3(BJ)": 0.36, "rev-vdW-DF2": 0.03, "RPBE": 1.26}, "agreement": "The slab's 3 methods with dispersion agree on the sign, and span 0.33 eV, or 143% of r²SCAN+rVV10's value. RPBE, without dispersion, has the same sign as r²SCAN+rVV10.", "zero_point_term_to_add_eV": {"r²SCAN+rVV10": 0.02}}], "rate_constants": {"about": "log₁₀ of rates in s⁻¹ over one saddle at one site, by harmonic transition-state theory. Each takes its method's energies, and r²SCAN+rVV10's quantum vibrations of the atoms that the zero-point terms cover, with those under 50 cm⁻¹ raised to that. The spread is that of the methods with dispersion. It isn't the whole error, since tunnelling, other paths, anharmonic motion and the other atoms' entropy are left out. None is given where a barrier is too low for the theory, or from a molecule that the method binds by under 3kT. They haven't been checked against measurements, and aren't rates of growth or etching.", "tables": [{"of": "From the gas over the saddle. It's for a free site and an ideal gas at 1 Torr, and holds while adsorbed molecules mostly desorb again. None is given where they would mostly fill the site.", "rates": [{"celsius": 25, "log10_per_second": {"r²SCAN+rVV10": -11.9, "HSE06-D3(BJ)": -15.0, "rev-vdW-DF2": -7.9, "RPBE": -27.8}, "spread_in_decades": 7.1}, {"celsius": 250, "log10_per_second": {"r²SCAN+rVV10": -6.1, "HSE06-D3(BJ)": -7.9, "rev-vdW-DF2": -3.8, "RPBE": -15.2}, "spread_in_decades": 4.1}, {"celsius": 600, "log10_per_second": {"r²SCAN+rVV10": -2.9, "HSE06-D3(BJ)": -3.9, "rev-vdW-DF2": -1.5, "RPBE": -8.3}, "spread_in_decades": 2.4}]}, {"of": "From the path's start over the saddle. The molecule can desorb instead, so this doesn't rank gases by how readily they react.", "rates": [{"celsius": 25, "log10_per_second": {"r²SCAN+rVV10": -6.0, "HSE06-D3(BJ)": -9.0, "rev-vdW-DF2": -2.1, "RPBE": null}, "spread_in_decades": 6.9}, {"celsius": 250, "log10_per_second": {"r²SCAN+rVV10": 1.4, "HSE06-D3(BJ)": -0.3, "rev-vdW-DF2": 3.6, "RPBE": null}, "spread_in_decades": 3.9}, {"celsius": 600, "log10_per_second": {"r²SCAN+rVV10": 5.3, "HSE06-D3(BJ)": 4.3, "rev-vdW-DF2": 6.7, "RPBE": null}, "spread_in_decades": 2.4}]}, {"of": "Backwards from the path's end over the saddle.", "rates": [{"celsius": 25, "log10_per_second": {"r²SCAN+rVV10": 3.3, "HSE06-D3(BJ)": 2.4, "rev-vdW-DF2": 4.0, "RPBE": 4.9}, "spread_in_decades": 1.6}, {"celsius": 250, "log10_per_second": {"r²SCAN+rVV10": 7.1, "HSE06-D3(BJ)": 6.6, "rev-vdW-DF2": 7.5, "RPBE": 8.0}, "spread_in_decades": 0.9}, {"celsius": 600, "log10_per_second": {"r²SCAN+rVV10": 9.1, "HSE06-D3(BJ)": 8.8, "rev-vdW-DF2": 9.3, "RPBE": 9.6}, "spread_in_decades": 0.5}]}]}, "states": {"about": "All of these are r²SCAN+rVV10's, unless a key names another method. An atom's number is its place in the cell, and a bonded neighbour is any atom within about 1.3 times the sum of the covalent radii, which at a saddle can be a mere contact. Energies count from the surface before the step, with any arriving gas far away. An imaginary wavenumber is from DFT's curvature along a direction that the optimiser's model gave, so its size is a lower limit. Bader's charges are left out where their basins were doubtful, and on a slab with covalent bonds between like atoms, where their signs can mislead. Löwdin's are on another scale, and are too positive by the electrons that their orbitals miss, as their mean shows. A slab's gap and edges are those of the whole thin slab at its k-points, surface states and underside included, so they aren't the material's own. Those points omit Γ, so they can overstate even the slab's gap, and serve only to compare states. Where a molecule has no bound empty level, its LUMO is a state of its box. The dipole is the whole cell's, and is positive where its positive end is on top.", "in_order": [{"state": "the surface before the step", "is": "a minimum", "lengths_Å": {"Ge49–Ge52": 2.52}, "bonded_neighbours_Å": {"Ge49": "Ge41 2.43, Ge42 2.43, Ge52 2.52, I73 2.52", "Ge52": "Ge45 2.47, Ge44 2.47, Ge49 2.52, I76 2.52"}, "loewdin_charges_e": {"Ge49": 0.13, "Ge52": 0.13, "mean of all atoms": 0.03}, "gap_eV": {"r²SCAN+rVV10": 1.14, "HSE06-D3(BJ)": 1.56}, "band_edges_from_the_vacuum_eV": {"r²SCAN+rVV10": {"highest_filled": -5.56, "lowest_empty": -4.42}, "HSE06-D3(BJ)": {"highest_filled": -5.81, "lowest_empty": -4.24}}, "dipole_e_Å": -0.6}, {"state": "the arriving gas", "is": "a molecule of Cl₂", "lengths_Å": {"Cl81–Cl82": 1.99}, "bonded_neighbours_Å": {"Cl81": "Cl82 1.99", "Cl82": "Cl81 1.99"}, "loewdin_charges_e": {"Cl81": 0.05, "Cl82": 0.05, "mean of all atoms": 0.05}, "homo_lumo_gap_eV": {"r²SCAN+rVV10": 3.47, "HSE06-D3(BJ)": 4.75}}, {"state": "the path's start", "is": "a minimum", "energy_eV": -0.27, "lengths_Å": {"Cl81–Cl82": 2.05, "Ge49–Cl81": 6.48, "Ge52–Cl82": 5.37, "Ge49–Ge52": 2.52}, "bonded_neighbours_Å": {"Ge49": "Ge41 2.43, Ge42 2.43, Ge52 2.52, I73 2.51", "Ge52": "Ge45 2.47, Ge44 2.48, Ge49 2.52, I76 2.52", "Cl81": "Cl82 2.05", "Cl82": "Cl81 2.05"}, "loewdin_charges_e": {"Ge49": 0.13, "Ge52": 0.13, "Cl81": -0.04, "Cl82": 0.0, "mean of all atoms": 0.03}, "gap_eV": {"r²SCAN+rVV10": 1.13, "HSE06-D3(BJ)": 1.56}, "dipole_e_Å": -0.83}, {"state": "the saddle", "is": "a saddle", "energy_eV": 0.75, "lengths_Å": {"Cl81–Cl82": 2.57, "Ge49–Cl81": 2.83, "Ge52–Cl82": 3.86, "Ge49–Ge52": 2.56}, "imaginary_wavenumber_per_cm": 102, "bonded_neighbours_Å": {"Ge49": "Ge42 2.44, Ge41 2.49, Ge52 2.56, I73 2.58", "Ge52": "Ge44 2.44, Ge45 2.47, Ge49 2.56, I76 2.50", "Cl81": "none", "Cl82": "I80 2.53"}, "loewdin_charges_e": {"Ge49": 0.19, "Ge52": 0.16, "Cl81": -0.36, "Cl82": -0.17, "mean of all atoms": 0.03}, "gap_eV": {"r²SCAN+rVV10": 1.05, "HSE06-D3(BJ)": 1.46}, "dipole_e_Å": -0.65, "other_bonds_since_the_reactants": "I80–Cl82 formed"}, {"state": "the path's end", "is": "a minimum", "energy_eV": 0.23, "lengths_Å": {"Cl81–Cl82": 3.91, "Ge49–Cl81": 2.32, "Ge52–Cl82": 3.97, "Ge49–Ge52": 2.58}, "bonded_neighbours_Å": {"Ge49": "Cl81 2.32, Ge42 2.45, Ge41 2.57, Ge52 2.58, I73 2.61", "Ge52": "Ge44 2.45, Ge45 2.49, Ge49 2.58, I76 2.55", "Cl81": "Ge49 2.32", "Cl82": "I80 2.47"}, "loewdin_charges_e": {"Ge49": 0.29, "Ge52": 0.13, "Cl81": -0.34, "Cl82": -0.3, "mean of all atoms": 0.03}, "gap_eV": {"r²SCAN+rVV10": 0.97, "HSE06-D3(BJ)": 1.33}, "dipole_e_Å": -0.57, "other_bonds_since_the_reactants": "I79–I80 and I80–Cl82 formed"}]}, "structures": {"about": "Positions in Å of the reacting groups and the atoms that hold them, with the vacuum along +z. The minima and saddles are r²SCAN+rVV10's. The slab is periodic in its plane, so two bonded atoms may be printed a cell apart.", "the path's start": "Ge41 4.29 4.16 14.00; Ge42 7.16 7.03 14.00; Ge44 7.03 1.51 14.02; Ge45 9.81 4.29 14.01; Ge49 6.13 5.18 15.21; Ge52 7.92 3.41 15.33; I73 5.19 5.98 17.40; I76 8.24 3.21 17.82; I80 2.92 2.44 17.79; Cl81 6.53 3.09 21.32; Cl82 5.11 2.82 19.87", "the saddle": "Ge41 4.42 4.23 14.00; Ge42 7.19 7.00 14.03; Ge44 7.01 1.50 13.96; Ge45 9.80 4.30 14.02; Ge49 6.21 5.24 15.40; Ge52 7.92 3.34 15.30; I73 4.50 6.75 16.61; I76 8.46 2.10 17.40; I80 3.07 2.66 17.78; Cl81 7.34 5.37 17.99; Cl82 5.30 3.80 18.10", "the path's end": "Ge41 4.44 4.27 14.08; Ge42 7.14 7.05 14.10; Ge44 7.04 1.48 14.01; Ge45 9.79 4.28 14.11; Ge49 6.24 5.33 15.59; Ge52 7.87 3.34 15.38; I73 4.19 6.43 16.80; I76 8.25 2.51 17.76; I80 2.73 2.29 17.70; Cl81 7.59 5.95 17.37; Cl82 5.02 3.10 18.14"}, "notes_on_the_results": {"doubts": ["Another proposed path, which might be lower, came to nothing in DFT. The etchant had already reacted where the path began."]}, "run_times": ["r²SCAN+rVV10 relaxation, with the learned potential PET-MAD choosing the steps, 10 runs (80 to 82 atoms): 86 to 473 s each on 16 vCPUs (AMD EPYC, AMD EPYC 9755, Intel Xeon).", "r²SCAN+rVV10 single point, with a search for lower electronic states, 13 runs (80 to 82 atoms): 116 to 441 s each on 16 vCPUs (AMD EPYC, AMD EPYC 9755, Intel Xeon, Intel Xeon 6975P-C).", "search for the step's paths with the learned potential PET-MAD and D3(BJ), 2 runs (82 atoms): 2,085 to 4,879 s each on 16 vCPUs (AMD EPYC).", "starts for a second search with the learned potential PET-MAD and D3(BJ), 2 runs (82 atoms): 196 to 227 s each on 8 vCPUs (AMD EPYC).", "searches for saddles and their ends with a learned potential, and not DFT, 2 runs (82 atoms): 74 to 195 s each on one shared H100.", "single points on a second search's paths with the learned potential PET-MAD and D3(BJ), 2 runs (82 atoms): 45 s each on 4 vCPUs (AMD EPYC, Intel Xeon).", "r²SCAN+rVV10 relaxation of a molecule in the DFT code, with the learned potential PET-MAD choosing the steps (2 atoms): 10 s on 8 vCPUs (AMD EPYC).", "r²SCAN+rVV10 single point of a molecule in the DFT code, with a search for lower electronic states (2 atoms): 13 s on 8 vCPUs (AMD EPYC).", "r²SCAN+rVV10 search for saddles and their ends in the DFT code, with the learned potential PET-MAD choosing the steps, 2 runs (82 atoms): 3,572 to 23,577 s each on 16 vCPUs (AMD EPYC, Intel Xeon).", "search for the lowest product with the learned potential PET-MAD and D3(BJ) (82 atoms): 136 s on 16 vCPUs (Intel Xeon).", "rev-vdW-DF2 single point of a molecule in the DFT code, with a search for lower electronic states (2 atoms): 9 s on 8 vCPUs (AMD EPYC).", "RPBE single point of a molecule in the DFT code, with a search for lower electronic states (2 atoms): 5 s on 8 vCPUs (AMD EPYC).", "HSE06-D3(BJ) single point of a molecule in the DFT code, with a search for lower electronic states (2 atoms): 9 s on 8 vCPUs (AMD EPYC).", "rev-vdW-DF2 single point, with a search for lower electronic states, 4 runs (80 to 82 atoms): 123 to 332 s each on 16 vCPUs (AMD EPYC, Intel Xeon Platinum 8488C).", "RPBE single point, with a search for lower electronic states, 4 runs (80 to 82 atoms): 109 to 393 s each on 16 vCPUs (AMD EPYC, AMD EPYC 9755, Intel Xeon).", "HSE06-D3(BJ) single point, with a search for lower electronic states, 4 runs (80 to 82 atoms): 24 to 35 s each on one H100.", "r²SCAN+rVV10 force constants by finite differences in the DFT code, 6 runs (80 to 82 atoms): 1,317 to 2,419 s each on 16 vCPUs (AMD EPYC 9755, Intel Xeon 6975P-C, Intel Xeon Platinum 8375C).", "r²SCAN+rVV10 force constants by finite differences in the DFT code (2 atoms): 23 s on 8 vCPUs (AMD EPYC).", "rev-vdW-DF2 single points on 3 structures in the DFT code, with a search for lower electronic states (82 atoms): 416 s on 16 vCPUs (AMD EPYC).", "RPBE single points on 3 structures in the DFT code, with a search for lower electronic states (82 atoms): 361 s on 16 vCPUs (AMD EPYC).", "HSE06-D3(BJ) single points on 3 structures in the DFT code, with a search for lower electronic states (82 atoms): 82 s on one H100.", "search for open lines to the bond with the learned potential PET-MAD and D3(BJ) (82 atoms): 284 s on 16 vCPUs (Intel Xeon).", "r²SCAN+rVV10 search for a direct attack in the DFT code, with the learned potential PET-MAD choosing the steps (82 atoms): 879 s on 16 vCPUs (Intel Xeon 6975P-C).", "search for an intact product with the learned potential PET-MAD and D3(BJ) (82 atoms): 521 s on 16 vCPUs (AMD EPYC)."]}